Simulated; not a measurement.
{"formula": "Sr2MgAg4Ge3", "space_group": "P-4m2", "property": "Bader charges", "method": {"name": "r²SCAN, with Bader's analysis of the density", "program": "our DFT code", "known_error": "In our tests on over 100 crystals, our DFT code's and VASP's mean charges of an element differed by 0.01 e in the median, and by about 0.3 e at most, in perchlorates, where our DFT code's match a calculation with all the electrons."}, "notes": ["Sites are numbered by element in the order of the structure's list, and are given only where an element's atoms differ by 0.05 e or more.", "A Bader charge is not an oxidation state: in a salt it's usually smaller, and in an alloy it also counts how the atoms share the space.", "Our own script averages the atoms' charges, and gives any maximum of the density on a bond between two like atoms of a non-metal or metalloid to those atoms.", "Electrons between the atoms, as in an electride, count as an atom's unless the density has a maximum there."], "structure": {"cell": {"a": 4.441, "c": 11.217}, "sites": [["Sr", "2g", 0, 0.5, 0.2632], ["Mg", "1a", 0, 0, 0], ["Ag", "1c", 0.5, 0.5, 0.5], ["Ag", "1d", 0, 0, 0.5], ["Ag", "2g", 0, 0.5, 0.8619], ["Ge", "1b", 0.5, 0.5, 0], ["Ge", "2g", 0, 0.5, 0.6325]], "relaxed_in": "r²SCAN", "starting_structure": "a calculated one from the Alexandria database"}, "values": {"mean_charges_e": {"Sr": 1.41, "Mg": 1.46, "Ag": -0.66, "Ge": -0.55}, "charges_of_unlike_sites_e": {"Ag1": -0.31, "Ag2": -0.29, "Ag3": -1.02, "Ge1": -0.72, "Ge2": -0.46}, "mean_basin_volumes_Å3": {"Sr": 19.6, "Mg": 7.8, "Ag": 25.1, "Ge": 24.6}}, "ground_state": {"method": "r²SCAN", "program": "our DFT code", "energy_above_hull_meV_per_atom": 104, "magnetic_order": "none"}, "run_times": {"this_property": ["Our DFT code, r²SCAN single point with Bader charges (10 atoms, 384 k-points): 67 s on 4 vCPUs (Intel Xeon)."]}}